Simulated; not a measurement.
{"formula": "Gd3Co", "space_group": "Pnma", "property": "Bader charges", "method": {"name": "r²SCAN, with Bader's analysis of the density", "program": "our DFT code", "known_error": "In our tests on over 100 crystals, our DFT code's and VASP's mean charges of an element differed by 0.01 e in the median, and by about 0.3 e at most, in perchlorates, where our DFT code's match a calculation with all the electrons."}, "notes": ["Sites are numbered by element in the order of the structure's list, and are given only where an element's atoms differ by 0.05 e or more.", "A Bader charge is not an oxidation state: in a salt it's usually smaller, and in an alloy it also counts how the atoms share the space.", "Our own script averages the atoms' charges, and gives any maximum of the density on a bond between two like atoms of a non-metal or metalloid to those atoms.", "Electrons between the atoms, as in an electride, count as an atom's unless the density has a maximum there.", "The remaining notes are on the crystal's structure and ground state.", "r²SCAN puts the magnetic metals Cr, Fe and Co too low in energy beside many of their compounds, so one that has been made can seem unstable, most of all where that element is among its competing phases.", "r²SCAN can give a metal moments that are too large, or that the real one lacks, and can choose the wrong order."], "caution": "The crystal's structure or ground state is in some doubt; see the notes after the results.", "values": {"mean_charges_e": {"Gd": 0.67, "Co": -2.0}, "charges_of_unlike_sites_e": {"Gd1": 0.57, "Gd2": 0.71}, "mean_basin_volumes_Å3": {"Gd": 26.2, "Co": 28.2}}, "structure": {"cell": {"a": 6.927, "b": 9.771, "c": 6.319}, "sites": [["Gd", "4c", 0.0367, 0.25, 0.1377], ["Gd", "8d", 0.1735, 0.0687, 0.6789], ["Co", "4c", 0.3858, 0.25, 0.9491]], "relaxed_in": "r²SCAN", "starting_structure": "a measured one from the Crystallography Open Database"}, "ground_state": {"method": "r²SCAN", "program": "our DFT code", "energy_above_hull_meV_per_atom": 26, "magnetic_order": "antiferromagnetic", "kind_of_order_is_decided_in_this_method": false}, "notes_on_the_results": {"notes": ["The remaining notes are on the crystal's structure and ground state.", "The magnetic order is undecided, since the lowest states are too close to rank with confidence."]}, "run_times": {"this_property": ["Our DFT code, r²SCAN single point with Bader charges (16 atoms, 240 k-points, spin-polarised): 4.0 min on 16 vCPUs (AMD EPYC)."]}}